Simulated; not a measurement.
{"formula": "BaFeSi4O10", "space_group": "P4/ncc", "property": "relaxed structure and ground state", "method": {"name": "revPBE", "program": "dft", "in_general": "The crystal is relaxed with density functional theory in a plane-wave PAW code, using revPBE, a GGA functional, with spin. DFT starts from a learned potential's guess (PET-MAD or PET-OMat) where that lies near the starting structure, and from the starting structure too where the guess goes far. A few collinear magnetic orders are tried wherever a moment survives, and the relaxation keeps the starting symmetry unless such an order lowers it. All this is at 0 K, for perfectly ordered crystals, without zero-point energy, spin–orbit coupling, a Hubbard U or long-range dispersion forces."}, "caution": "Some of these results are doubtful; see the notes after them.", "values": {"volume_Å3_per_atom": 15.19, "density_g_per_cm3": 3.18, "formation_energy_eV_per_atom": -2.485, "band_gap_eV": 1.26, "least_direct_gap_eV": 1.28, "magnetic_order": "ferromagnetic", "net_spin_moment_μB_per_formula_unit": 4.0, "largest_atomic_spin_moment_μB": 3.35}, "structure": {"origin_choice": 2, "cell": {"a": 7.63, "c": 16.693}, "sites": [["Ba", "4b", 0.75, 0.25, 0], ["Fe", "4c", 0.25, 0.25, 0.0956], ["Si", "16g", 0.0152, 0.0687, 0.3437], ["O", "8f", 0.5316, 0.4684, 0.25], ["O", "16g", 0.0028, 0.2179, 0.8615], ["O", "16g", 0.021, 0.1173, 0.0932]], "relaxed_in": "revPBE", "starting_structure": "a measured one from the Crystallography Open Database", "before_relaxation": {"space_group": "P4/ncc", "origin_choice": 2, "cell": {"a": 7.516, "c": 16.077}, "sites": [["Ba", "4b", 0.75, 0.25, 0], ["Fe", "4c", 0.25, 0.25, 0.092], ["Si", "16g", 0.0191, 0.0646, 0.3452], ["O", "8f", 0.5258, 0.4742, 0.25], ["O", "16g", 0.0025, 0.2223, 0.8623], ["O", "16g", 0.0254, 0.1085, 0.09]]}}, "measured": ["Measured at an unlisted temperature: a = 7.516 Å and c = 16.077 Å (Hazen and Burnham, American Mineralogist 59, 1166, 1974; COD 9000418). The relaxed volume is 7.0% larger. In the measured cell, the relaxed fractional coordinates put every atom within 0.09 Å of its measured place."], "notes_on_the_results": {"notes": ["Relaxed BaFeSi₄O₁₀: space group P4/ncc, 64 atoms in the primitive cell, 15.19 Å³ per atom, 3.18 g/cm³", "Neighbours: Ba has 8 O (4 at 2.78 and 4 at 3.02 Å) [4 more O at 3.65 Å]. Fe has 4 O at 2.02 Å [FeO₄ square]. Si has 4 O at 1.61 to 1.66 Å [SiO₄ tetrahedron, angles 105 to 115°]. O1 has 2 Si at 1.63 Å (176° apart). O2 has 2 Si at 1.65 and 1.66 Å (150° apart) and 1 Ba at 3.02 Å. O3 has 1 Si at 1.61 Å, 1 Fe at 2.02 Å (Si–O–Fe 132°) and 1 Ba at 2.78 Å. The shortest Si–Si distance is 3.20 Å, Fe–Si 3.32 Å and Ba–Si 3.58 Å.", "Formation energy: −2.485 eV per atom, from bcc Ba (space group Im-3m), ferromagnetic bcc Fe (space group Im-3m), Si (space group Fd-3m) and O₂ molecules.", "Magnetism: undecided, since the lowest states are too close to rank with confidence. One has opposed spins and no net moment, and the results here are for another, which is ferromagnetic, with a net moment of 4.00 μB per formula unit (μ₀M = 0.192 T). The moments within atomic spheres, whose radii are about 0.4 of each atom's shortest bond and so grow with it, are Fe 3.35, O3 0.05 μB.", "No state is clearly lower than this one, of those found from seven collinear starts. On the structure relaxed from parallel spins, rougher runs with fewer k-points give the states these energies in meV per Fe, by the share of Fe–Fe pairs that are opposed: half at 6.27 Å and half at 7.46 Å, −0.1; none at 6.27 Å and all at 7.46 Å, −0.1; parallel, 0; all at 6.27 Å and all at 7.46 Å, +0.1. With each relaxed and with the full k-points, the lowest of them lies 0.1 meV per Fe below this state, which is too little to count. The list leaves out further states, from +0.1 up.", "Band gap (revPBE): 1.26 eV, indirect, from Γ to X. Both edges belong to the minority spin. The least direct gap within one spin is 1.28 eV, at Γ."]}, "run_times": {"this_calculation": ["The learned potential PET-OMat, first guess at the structure, which DFT may not use (64 atoms): 10 s on 4 vCPUs (AMD EPYC).", "revPBE single point, 4 runs (spin-polarised): from 17 s (64 atoms, 18 k-points) to 39 s (64 atoms, 75 k-points) on 16 vCPUs (AMD EPYC), summing to 1.9 min.", "revPBE single point, 6 runs (64 atoms, 8 k-points, light settings): from 14 s to 25 s (spin-polarised) on 4 vCPUs (AMD EPYC), summing to 2.1 min.", "revPBE relaxation (64 atoms, 18 k-points, spin-polarised, 6 steps): 35 s on 16 vCPUs (AMD EPYC).", "revPBE single point with band energies, 2 runs (64 atoms, 75 k-points, spin-polarised): 41 s (bands at 15 k-points) and 56 s (bands at 16 k-points) on 16 vCPUs (AMD EPYC).", "Together these used 74 vCPU-minutes."]}}